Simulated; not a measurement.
{"fragment": "N2H4", "formula": "H4N2", "covered_by": "acac*, 3 in the cell, or 1.8 a nm²", "abbreviations": {"acac": "acetylacetonate, C5H7O2"}, "face": "Ru(10-15)", "about": "Part of a network of reactions for the thermal atomic layer deposition of Ru on itself. The slab was cut from the crystal at rev-vdW-DF2's lattice (a = 2.711, c = 4.276 Å), and is 7.2 Å thick, with its lowest 50% of atoms held. It has narrow (0001) terraces, between steps of both close-packed sorts. In rev-vdW-DF2's tests of this slab with Cl, CO and an adatom, a finer k-mesh than the energies' moved an energy of adsorption by up to 0.01 eV (0.6%), a wider cell (where the site was the same) by 0.01 eV (0.6%), and more held layers by 0.13 eV (7.0%), where the percentages are of those energies' mean size.", "method": "Plane-wave PAW DFT in our DFT code. rev-vdW-DF2 made the structures and vibrations, from starts that learned potentials proposed, and r²SCAN+rVV10, optB88-vdW and RPBE are single points on those structures. optB88-vdW is close kin to rev-vdW-DF2, so their agreement shows little. RPBE has no dispersion, so it binds large fragments too weakly, to the slab and to each other. A star marks what is adsorbed. Energies are electronic, with no zero-point energy unless they say so. PET-MAD ran with D3 dispersion. The slab is Ru100, with its lowest 50 atoms held, in a cell of 1.69 nm² by 25 Å, with a dipole correction. Its k-mesh is 2×2 shifted for structures and 2×2 shifted for energies, which are extrapolated from a Gaussian smearing of 0.2 eV. Each energy had a search for lower electronic states. rev-vdW-DF2's also tested for a magnet, and the other methods have spin only where it found one. In a bond or a structure the slab's atoms are marked (s) and the layer's (l), and z is from the slab's highest atom under the layer alone. Atoms count as bonded within 1.22 times the sum of their covalent radii plus 0.1 Å, and hollows of different stacking aren't told apart. Wavenumbers are with the slab held still, so by the reduced mass the stretch of a bond to one of its atoms is too low, by up to about half where that atom is much the lighter. The layer is held still too, so the stretch of a heavy atom's bond to one of its light atoms can be several times too low. The layer's copies are spectators, and whatever the equation names is added to them. Every structure has that same count, which stay whole on the slab but are arranged anew, and its energy is taken against the layer alone, as its own search arranged it, which needn't be the lowest way. What is added can squeeze the spectators into the rest of a small cell, which can cost more than on a wide face at this coverage. Only a metal atom that is added, bare or in a complex, may bond to spectators, and not if one of its ligands is their like. Any other bond to one counts as another species, and so as another step. Whether such a layer would form, or last at a process's temperature, isn't tested here.", "the_layer_alone_in_rev-vdW-DF2": {"copies_by_their_bonds": {"C to 1 Ru (×2); O to 1 Ru; O to 2 Ru": 1, "O to 2 Ru (×2)": 1, "C to 1 Ru (×2); O to 1 Ru (×2)": 1}}, "known_errors": ["Against 9 binding energies of H, O and small molecules on Ru, Rh and Ir, derived from measurements, the mean absolute error was 0.33 eV (29% of the mean size) in rev-vdW-DF2, 0.49 (43%) in r²SCAN+rVV10, 0.33 (29%) in optB88-vdW and 0.29 (25%) in RPBE. In rev-vdW-DF2, all of them were too strong. RPBE's error is mostly that of NH₃ and two alkanes, which it binds too weakly or not at all. In rev-vdW-DF2, 7 differences between them of over 0.2 eV (0.61 on average) were 25% off, and 100% had the right sign. So rev-vdW-DF2 missed our pass mark (0.2 eV and 25%, with differences under 50% off and 85% right in sign). Trends between faces are barely tested. No measured case had a halogen, a precursor or a large ligand, or was on Mo or a compound.", "That check is of clean faces. Among spectators only two values were checked, water's binding among O on Ru and CO's barrier to burning among O on Rh (with 0.44 of a layer, against the measured 0.5), and the mean absolute error was 0.18 eV (20% of the mean size) in rev-vdW-DF2, 0.33 (37%) in r²SCAN+rVV10, 0.18 (21%) in optB88-vdW and 0.27 (30%) in RPBE. These are too few for a pass.", "A lower arrangement may exist. A fragment that is no step's reactant has seldom had such a start.", "Of 161 random states and tops on covered faces, a search twice as long from another seed found one lower by over 0.1 eV for 29 (18%), by 1.12 eV at most, and only a higher one for 25. It found one for 1 of the 2 that had none.", "In 14 random cases with no spin in the narrower cells, VASP's r²SCAN+rVV10 gave the saddles' heights over their two ends within 0.008 eV of this program's on average (1.0% of their mean size), and 0.04 eV at worst."], "search": "The learned potential PET-MAD relaxed 66 starts, and then 48 changes to the lowest. Another learned potential relaxed the lowest again. DFT relaxed 5 of the proposed structures. The given state is from one that was taken from the path of a step.", "reaction": "N2H4(g) → N2H4*", "its_energy_eV": {"covered": {"rev-vdW-DF2": -2.55, "r²SCAN+rVV10": -2.81, "optB88-vdW": -2.45, "RPBE": -1.25, "range": "1.56 eV, 69% of their mean size (0.36 eV without RPBE)", "signs": "agree"}, "clean": {"rev-vdW-DF2": -2.04, "r²SCAN+rVV10": -2.25, "optB88-vdW": -2.0, "RPBE": -1.19}}, "rise_from_the_clean_face_eV": {"rev-vdW-DF2": -0.51, "r²SCAN+rVV10": -0.56, "optB88-vdW": -0.45, "RPBE": -0.06, "range": "0.50 eV, 127% of their mean size (0.11 eV without RPBE)", "signs": "agree"}, "in_rev-vdW-DF2": {"bonded": "N to 1 Ru (×2)", "bonded_on_the_clean_face": "N to 1 Ru (×2)", "bonds_to_the_slab_Å": {"N1–Ru(s)": [2.17], "N4–Ru(s)": [2.2]}, "own_bonds_Å": {"N1–H2": 1.03, "N1–H3": 1.06, "N1–N4": 1.47, "N4–H5": 1.03, "N4–H6": 1.03}, "bader_charge_e": 0.25, "bader_charges_e": {"N1": -0.73, "H2": 0.38, "H3": 0.49, "N4": -0.69, "H5": 0.39, "H6": 0.41}, "work_function_eV": {"the_layer_alone": 4.04, "with_it": 3.88}, "wavenumbers_cm-1": "79 175 231 329 405 466 614 870 1071 1136 1188 1364 1553 1611 2700 3293 3348 3401", "to_the_nearest_spectators_Å": ["H3–O(l) 1.66", "N4–O(l) 3.86", "H6–O(l) 4.12"], "structure_Å": "N1 0.00 0.00 1.76; H2 0.08 0.53 2.64; H3 -1.02 -0.25 1.61; N4 0.77 -1.25 1.84; H5 1.43 -1.20 2.63; H6 0.13 -2.04 2.01; Ru(s) 0.60 0.98 -0.07; Ru(s) 1.85 -1.37 -0.07; O(l) -2.56 -0.73 1.21; O(l) 2.92 -4.46 1.84; O(l) -2.11 -5.50 1.79"}, "notes": ["Some of the clean face's values are from a cell of another width."], "run_times": ["a search for a fragment's layers with the learned potential PET-MAD (240 atoms): 7,437 s on 16 vCPUs (AMD EPYC).", "anneals by molecular dynamics, and relaxations with a learned potential, and not DFT (142 atoms): 126 s on one shared H100.", "relaxations with a learned potential, and not DFT, 2 runs (142 to 148 atoms): 3 s each on one shared H100.", "rev-vdW-DF2 relaxation of a slab in our DFT code, 9 runs (142 to 148 atoms): 208 to 1,455 s each on 16 vCPUs (AMD EPYC, Intel Xeon).", "rev-vdW-DF2 single point on a slab in our DFT code, with a search for lower electronic states, 4 runs (142 to 148 atoms): 78 to 1,077 s each on 16 vCPUs (AMD EPYC, Intel Xeon).", "a search for a fragment's poses with the learned potential PET-MAD (106 atoms): 258 s on 16 vCPUs (AMD EPYC).", "a search for a fragment's poses among spectators with the learned potential PET-MAD (148 atoms): 1,572 s on 16 vCPUs (Intel Xeon).", "r²SCAN+rVV10 single point on a slab in our DFT code, with a search for lower electronic states, 2 runs (142 to 148 atoms): 318 to 1,121 s each on 16 vCPUs (AMD EPYC, Intel Xeon).", "optB88-vdW single point on a slab in our DFT code, with a search for lower electronic states, 2 runs (142 to 148 atoms): 74 to 242 s each on 16 vCPUs (AMD EPYC, Intel Xeon).", "RPBE single point on a slab in our DFT code, with a search for lower electronic states, 2 runs (142 to 148 atoms): 64 to 90 s each on 16 vCPUs (AMD EPYC).", "rev-vdW-DF2 force constants of an adsorbate by finite differences in our DFT code (148 atoms): 1,419 s on 16 vCPUs (AMD EPYC)."]}